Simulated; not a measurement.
{"material": "amorphous Si₅₀Y₂₉La₂₁ oxide", "family": "silicate glasses and oxynitrides", "design": {"base": "Si", "second": "La", "second_percent": 21, "third": "Y", "third_percent": 29, "fourth": null, "fourth_percent": 0, "nitrogen": 0}, "nominal_atomic_percent": {"La": 7.64, "O": 63.64, "Si": 18.18, "Y": 10.55}, "method": "The learned potential PET-MAD-S 1.6 cooled 6 melts of about 99 atoms (starting temperature 3900 to 4300 K) at 86 to 95 K/ps, with its pressure corrected to DFT's, to 45% of their starting temperature, and then to 300 K in a few ps. r²SCAN+rVV10 then relaxed each glass's atoms and volume at 0 K. Springs kept the hot anions from pairing. So fast a quench leaves more disorder than a real glass has, and the composition may really crystallise or unmix. VASP then calculated the cells in r²SCAN+rVV10 at one k-point, without spin. A cell counts as relaxed if no force is over 0.15 eV/Å. A learned potential proposes how the ions follow a strain or a field, and directions in which it slides are pinned. That can leave one cell's modulus a fifth too high. The moduli are Voigt's averages, an upper bound. Neighbours are counted within 1.32 times the cation's usual distance to its three nearest anions, and their means are over the cations. The mean bond length averages each kind of bond's median. The formation energy is from the elements' crystals and molecules, whose runs had their own cutoff and k-meshes, with no correction. ε∞ and the Born charges are plain r²SCAN's. The spectrum is VASP's r²SCAN+U, with a U of 3 eV on La's 4f shell, in Dudarev's form. It is of independent electrons on a 2×2×2 mesh, with the empty bands raised by HSE06's shift from r²SCAN+U's levels. Tauc's line is fitted where α is 30,000 to 200,000 per cm, and no gap is given where it ends well below the cells' lowest transitions. The index is at 633 nm, from ε∞ in a finite field, with that spectrum's dispersion.", "check_against_measurements": {"summary": "Against measurements on dense films and bulk glasses of oxides and oxynitrides, this method's mean error, and its root-mean-square error in a change, were: density 1% low and 5% (45 cases); Young's modulus 18% low and 21% (29 cases); index 1% high and 3% (34 cases); dielectric constant κ 3% low and 37% (76 cases); Tauc gap 13% low and 23% (31 cases, and 1 with no value). Over amorphous materials of all sorts, they were 1% high and 2% for 50 bond lengths, and 1% high and 13% for 53 coordination numbers. No formation energy or thermal conductivity was compared. Those cases had no U on La, so the Tauc gap and the index with it haven't been compared with measurements.", "properties": {"density": {"bar": "met", "least_change_taken_as_resolved": "12%"}, "Young's modulus": {"bar": "missed, with an error in a change of 21% (23% among films), against a bar of 11% and 64% for predicting no change", "least_change_taken_as_resolved": "26%"}, "refractive index": {"bar": "missed, with an error in a change of 4.1% among films, against a bar of 3.5% and 19% for predicting no change", "least_change_taken_as_resolved": "7%"}, "dielectric constant κ": {"bar": "missed, with an error in a change of 37% (45% among films), against a bar of 15% and 90% for predicting no change", "least_change_taken_as_resolved": "45%"}, "Tauc gap": {"bar": "missed, with an error in a change of 23%, against a bar of 9% and 39% for predicting no change", "least_change_taken_as_resolved": "26%"}, "mean bond length": {"bar": "missed, with an error in a change of 2.7% among films, against a bar of 2% and 22% for predicting no change", "least_change_taken_as_resolved": "4%"}, "mean coordination number": {"bar": "missed, with an error in a change of 13% (15% among films), against a bar of 10% and 69% for predicting no change", "least_change_taken_as_resolved": "17%"}}}, "density_g_per_cm3": {"mean": 4.255, "standard_error": 0.042, "cells": 6}, "youngs_modulus_gpa": {"mean": 88.941, "standard_error": 2.247, "cells": 6}, "refractive_index": {"mean": 1.778, "standard_error": 0.004, "cells": 4}, "static_dielectric_constant": {"mean": 12.026, "standard_error": 0.339, "cells": 4}, "tauc_gap_ev": {"mean": 6.261, "standard_error": 0.117, "cells": 4}, "mean_coordination": {"mean": 5.44, "standard_error": 0.032, "cells": 6}, "mean_bond_length_angstrom": {"mean": 2.12, "standard_error": 0.006, "cells": 6}, "formation_energy_ev_per_atom": {"mean": -3.441, "standard_error": 0.004, "cells": 6}, "reuss_lower_bound_on_youngs_modulus_gpa": 80.629, "neighbours": {"La": {"O": {"number": 7.378, "median_distance_angstrom": 2.538}}, "O": {"La": {"number": 0.878, "median_distance_angstrom": 2.538}, "Si": {"number": 1.146, "median_distance_angstrom": 1.629}, "Y": {"number": 1.085, "median_distance_angstrom": 2.3}}, "Si": {"O": {"number": 4.009, "median_distance_angstrom": 1.629}}, "Y": {"O": {"number": 6.508, "median_distance_angstrom": 2.3}}}, "spectrum": {"note": "Near and below the gap it includes the defect states that so fast a quench leaves.", "photon_energy_ev": [5.3, 5.8, 6.3, 6.8, 7.3, 7.8, 8.3, 8.8, 9.3], "epsilon_2": [0.0, 0.005, 0.054, 0.219, 0.699, 1.55, 2.434, 3.076, 3.424]}, "notes_on_the_results": {"remarks": ["HSE06's highest filled and lowest empty levels at Γ, which may be a defect's, lie 5.97, 5.93, 5.64, 5.66 eV apart in the cells. It puts the six levels on each side of the gap 1.16 eV further apart, on average, than r²SCAN+U does.", "Tauc's line is fitted to the cells' mean r²SCAN+U spectrum of independent electrons, raised by that much, where α is 30,000 to 200,000 cm⁻¹. α first reaches 10,000 cm⁻¹ at 6.35 eV and 100,000 cm⁻¹ at 7.25 eV.", "The cells' own indices are 1.777, 1.776, 1.770, 1.790, and those cells' mean density is 4.236 g/cm³."]}, "run_times": ["melt and quench on the learned potential PET-MAD-S 1.6 (with VASP's single points, to correct its pressure), 6 runs (99 atoms): 7,115 to 8,334 s each on 4 vCPUs (AMD EPYC).", "r²SCAN+rVV10 relaxation in VASP, 6 runs (99 atoms): 379 to 890 s each on 16 vCPUs (AMD EPYC).", "r²SCAN response to a field in VASP, 4 runs (99 atoms): 1,844 to 4,020 s each on 16 vCPUs (AMD EPYC).", "r²SCAN+rVV10 force constants in VASP, 4 runs (99 atoms): 595 to 1,409 s each on 16 vCPUs (AMD EPYC, Intel Xeon).", "r²SCAN+rVV10 elastic constants in VASP, 6 runs (99 atoms): 878 to 1,375 s each on 16 vCPUs (AMD EPYC).", "HSE06 levels in VASP, 4 runs (99 atoms): 211 to 969 s each on 16 vCPUs (AMD EPYC, Intel Xeon).", "r²SCAN response to a field in VASP (again, by damped steps, as the Born charges had missed their sum rule) (99 atoms): 2,963 s on 16 vCPUs (AMD EPYC).", "r²SCAN+U levels in VASP, 4 runs (99 atoms): 198 to 249 s each on 4 vCPUs (AMD EPYC, Intel Xeon).", "r²SCAN+U optical spectrum in VASP, 4 runs (99 atoms): 615 to 1,053 s each on 16 vCPUs (AMD EPYC, Intel Xeon)."]}